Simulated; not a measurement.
{"step": "SiH2Cl2* → SiH2Cl* + Cl*", "face": "ScSi(010)", "about": "Part of a network of reactions for the thermal atomic layer deposition of ScSi on itself. The slab was cut from the crystal at rev-vdW-DF2's lattice (a = 3.975, b = 9.870, c = 3.658 Å), and is 7.6 Å thick, with its lowest 50% of atoms held and Sc and Si outermost. In rev-vdW-DF2 it had the lowest surface energy of 26 endings of 9 low-index faces that aren't polar, each in its smallest cell, at chemical potentials midway between those of the film's equilibria with its two neighbouring solids. In rev-vdW-DF2's tests of this slab with Cl, CO and an adatom, a finer k-mesh than the energies' moved an energy of adsorption by up to 0.01 eV (0.6%), a wider cell (where the site was the same) by 0.007 eV (0.3%), and more held layers by 0.02 eV (1.1%), where the percentages are of those energies' mean size. Its low work function can bring the program's warning of density in the vacuum, but 7.5 Å more vacuum moved the energies of HN(CH₃)₂, CH₃ and Br by at most 0.001 eV (0.1% of their binding).", "method": "Plane-wave PAW DFT in our DFT code. rev-vdW-DF2 made the structures and vibrations, from starts that learned potentials proposed, and r²SCAN+rVV10, optB88-vdW and RPBE are single points on those structures. optB88-vdW is close kin to rev-vdW-DF2, so their agreement shows little, and RPBE has no dispersion, so it binds large fragments too weakly. A star marks what is adsorbed. Each fragment is alone in its cell on a clean face, where a film that grows is crowded and rough. Energies are electronic, with no zero-point energy unless they say so. The slab is Sc32Si32, with its lowest 32 atoms held, in a cell of 1.16 nm² by 27.5 Å, with a dipole correction. Its k-mesh is 2×2 shifted for structures and 3×3 for energies, which are extrapolated from a Gaussian smearing of 0.2 eV. Each energy had a search for lower electronic states. rev-vdW-DF2's also tested for a magnet, and the other methods have spin only where it found one. Wavenumbers are with the slab held still, so by the reduced mass the stretch of a bond to one of its atoms is too low, by up to about half where that atom is much the lighter. Reactants and products are each at their lowest found, and apart, from runs that aren't among those timed here. For a metal complex that any cycle doses, a whole silane, H2, O2, O3 and N2O, that is only among the forms in which it lands from the gas. Free molecules and solids were relaxed in rev-vdW-DF2 too, in cells and meshes of their own, and each method has one cutoff for them and the slab. Atoms count as bonded within 1.22 times the sum of their covalent radii plus 0.1 Å, and hollows of different stacking aren't told apart.", "search": "The learned potential PET-MAD began 18 scans and 40 guesses with the bonds half made, and refined the lowest, which it also tried at 24 other places. Another learned potential climbed from 32 copies of the lowest tops. DFT tried 3 of the lowest paths, and a lower one may exist. Moves between sites and conformers are taken to be faster than the step. One calculator jumped between all these structures, which is the likely cause of any warning on its trajectory's energy.", "known_errors": ["Against 15 barriers of small molecules on Ru, Rh, Ir and NiAl, derived from measurements (three are those of functionals that match molecular beams, one of them RPBE), the mean absolute error was 0.41 eV (46% of the mean size) in rev-vdW-DF2, 0.50 (55%) in r²SCAN+rVV10, 0.35 (39%) in optB88-vdW and 0.16 (18%) in RPBE. On average rev-vdW-DF2 put the 7 from the gas 0.56 eV (77%) too low, the 5 splittings on the surface 0.29 eV (31%) too low and the 3 recombinations 0.28 eV (22%) too high. In rev-vdW-DF2, 29 differences between them of over 0.2 eV (0.87 on average) were 58% off, and 86% had the right sign. So rev-vdW-DF2 missed our pass mark (0.2 eV and 25%, with differences under 50% off and 85% right in sign). RPBE met it. Trends between faces are barely tested. No measured case had a halogen, a precursor or a large ligand, or was on Mo or a silicide.", "A random 162 steps were searched again on PET-MAD alone, about three times as hard and from another seed. In rev-vdW-DF2 its top was over 0.1 eV lower (about 14% of a typical barrier) in 24, and that much higher in 11. Only 10 of the lower ones were converged saddles that lead to the products, and those were at most 0.5 eV lower.", "As a test of the program alone, VASP made r²SCAN+rVV10 single points on the same structures for 1099 steps of smaller fragments without spin. Its barriers differed from our DFT code's by a mean 0.004 eV (0.6% of their mean size), and by at most 0.03."], "outcome": "In DFT a rough band between a minimum of the reactants and one of the products showed no saddle above both, so the top is the highest minimum on it.", "top_above_the_reactants_eV": {"rev-vdW-DF2": 0.0, "r²SCAN+rVV10": 0.0, "optB88-vdW": 0.0, "RPBE": 0.0, "range": "0.00 eV, of values near zero (0.00 eV without RPBE)"}, "top_above_the_free_molecule_eV": {"rev-vdW-DF2": -2.33, "r²SCAN+rVV10": -2.38, "optB88-vdW": -2.46, "RPBE": -1.56, "range": "0.90 eV, 41% of their mean size (0.13 eV without RPBE)", "signs": "agree"}, "reaction_energy_eV": {"rev-vdW-DF2": -0.84, "r²SCAN+rVV10": -0.85, "optB88-vdW": -0.85, "RPBE": -0.76, "range": "0.09 eV, 11% of their mean size (0.01 eV without RPBE)", "signs": "agree"}, "rates": {"about": "By transition-state theory, at kT/h over the highest in free energy of the top and the two sides, with no tunnelling, diffusion or count of equivalent paths. Where two fragments meet, a constant is per site, and is to be multiplied by both coverages. The adsorbate's atoms vibrate harmonically on a rigid slab, with imaginary modes and those under 50 cm⁻¹ raised to that, which understates the entropy of what is loosely bound.", "°C": [200, 300, 400], "forward": {"rev-vdW-DF2_zero_point_change_to_the_top_eV": 0.0, "rev-vdW-DF2_prefactor_over_the_top_at_300_°C_per_s": "1.2e+13", "log10_rate_constant_per_s": {"rev-vdW-DF2": [13.0, 13.1, 13.1], "r²SCAN+rVV10": [13.0, 13.1, 13.1], "optB88-vdW": [13.0, 13.1, 13.1], "RPBE": [13.0, 13.1, 13.1], "range": [0.0, 0.0, 0.0], "range_without_RPBE": [0.0, 0.0, 0.0]}}, "backward": {"rev-vdW-DF2_zero_point_change_to_the_top_eV": 0.04, "rev-vdW-DF2_prefactor_over_the_top_at_300_°C_per_s": "1.9e+13", "log10_rate_constant_per_s": {"rev-vdW-DF2": [3.8, 5.5, 6.7], "r²SCAN+rVV10": [3.7, 5.5, 6.7], "optB88-vdW": [3.8, 5.5, 6.7], "RPBE": [4.6, 6.2, 7.3], "range": [0.9, 0.7, 0.6], "range_without_RPBE": [0.1, 0.0, 0.0]}}, "from_the_gas": {"about": "Of an ideal gas that is trapped at every collision, and then either leaves or takes this step, on 15 sites a nm².", "collisions_per_site_and_s_at_10_Pa": [8000.0, 7300.0, 6700.0], "log10_chance_per_collision": {"rev-vdW-DF2": [0.0, 0.0, 0.0], "r²SCAN+rVV10": [0.0, 0.0, 0.0], "optB88-vdW": [0.0, 0.0, 0.0], "RPBE": [0.0, 0.0, 0.0], "range": [0.0, 0.0, 0.0], "range_without_RPBE": [0.0, 0.0, 0.0]}}}, "in_rev-vdW-DF2": {"apart": {"SiH2Cl2*": "Cl to 1 Sc (×2); Si to 2 Sc", "Cl*": "Cl to 2 Sc", "SiH2Cl*": "Si to 2 Sc and 1 Si; H to 1 Sc; Cl to 2 Sc"}, "along_the_path": {"before": {"eV_against_the_top_on_the_structures_mesh": 0.0, "parting_Cl1–Si2_Å": 2.48, "bonded": "Cl to 1 Sc (×2); Si to 2 Sc"}, "top": {"eV_against_the_top_on_the_structures_mesh": 0.0, "parting_Cl1–Si2_Å": 2.48, "bonded": "Cl to 1 Sc (×2); Si to 2 Sc"}, "after": {"eV_against_the_top_on_the_structures_mesh": -0.62, "parting_Cl1–Si2_Å": 3.52, "bonded": "Cl to 2 Sc (×2); Si to 2 Sc and 1 Si; H to 1 Sc"}}, "at_the_top": {"bonds_to_the_slab_Å": {"Cl1–Sc(s)": [2.47], "Si2–Sc(s)": [2.95, 2.98], "Cl5–Sc(s)": [2.47]}, "own_bonds_Å": {"Cl1–Si2": 2.48, "Si2–H3": 1.5, "Si2–H4": 1.5, "Si2–Cl5": 2.5}, "bader_charge_e": -1.3, "bader_charges_e": {"Cl1": -0.72, "Si2": 1.43, "H3": -0.65, "H4": -0.65, "Cl5": -0.72}, "work_function_eV": {"clean": 2.93, "with_it": 4.04}, "d_band_centre_of_the_bonded_atoms_when_clean_eV": 1.38, "largest_move_of_a_slab_atom_Å": 0.2, "wavenumbers_cm-1": "11 34 44 124 144 169 189 243 255 361 743 784 857 2091 2122", "structure_Å": "Cl1 0.00 0.00 2.59; Si2 2.05 -1.40 2.43; H3 1.38 -2.37 3.35; H4 2.77 -0.38 3.26; Cl5 4.12 -2.79 2.56; Sc(s) 0.56 -0.12 0.19; Sc(s) 3.43 -2.72 0.19"}}, "doubts": ["Some of these results are doubtful; see the notes after them."], "notes_on_the_results": {"doubts": ["On PET-MAD the molecule broke as it landed in 65 of 112 tries, so it probably also has a faster way to split than this one."]}, "run_times": ["a search for a fragment's poses with the learned potential PET-MAD (69 atoms): 749 s on 16 vCPUs (Intel Xeon).", "a search for a step's saddles with the learned potential PET-MAD (69 atoms): 865 s on 16 vCPUs (Intel Xeon).", "rev-vdW-DF2 search for a saddle and its ends in our DFT code, with the learned potential PET-MAD choosing the steps, 2 runs (69 atoms): 510 to 1,652 s each on 16 vCPUs (Intel Xeon).", "rev-vdW-DF2 relaxation of a slab in our DFT code (64 atoms): 66 s on 16 vCPUs (Intel Xeon).", "rev-vdW-DF2 single point on a slab in our DFT code, with a search for lower electronic states, 3 runs (64 to 69 atoms): 44 to 473 s each on 16 vCPUs (Intel Xeon).", "r²SCAN+rVV10 single point on a slab in our DFT code, with a search for lower electronic states, 2 runs (64 to 69 atoms): 236 to 309 s each on 16 vCPUs (Intel Xeon).", "optB88-vdW single point on a slab in our DFT code, with a search for lower electronic states, 2 runs (64 to 69 atoms): 57 to 99 s each on 16 vCPUs (Intel Xeon).", "RPBE single point on a slab in our DFT code, with a search for lower electronic states, 2 runs (64 to 69 atoms): 38 to 69 s each on 16 vCPUs (AMD EPYC).", "searches for saddles and their ends with a learned potential, and not DFT (69 atoms): 29 s on one shared H100.", "rev-vdW-DF2 force constants of an adsorbate by finite differences in our DFT code (69 atoms): 320 s on 16 vCPUs (AMD EPYC)."]}